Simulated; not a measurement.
{"reaction": "SiH3(vinyl) → SiH4 + C2H2", "what": "β-Hydride elimination from vinyl in vinylsilane, in the gas", "ligands": {"vinyl": "vinyl"}, "about": "Each species is calculated as one uncharged molecule in vacuum, in its lowest form found, whatever its form in a real solid, liquid or vapour. Molecules are chosen to fill series, and some have never been made.", "series": ["β-Hydride elimination from vinyl in MH3(vinyl), in the gas", "β-Hydride elimination from X in SiH3X, in the gas", "β-Hydride elimination from vinyl in Si(vinyl)Z3, in the gas"], "method": {"program": "The DFT code, in Gaussian basis sets, with all electrons and scalar relativity (X2C).", "structures": "Shapes, conformers and spins were searched with the learned potential OrbMol-v2. The lowest few of each spin were then relaxed in PBE0-D3(BJ), which also gave the harmonic vibrations. That used x2c-TZVPPall on C and H, and the energies' basis on other atoms.", "energies": "Single points on those structures, each with a search for lower electronic states, in x2c-TZVPPall (quadruple zeta from K on) with added diffuse functions, and with no counterpoise correction. Open shells are unrestricted, and so is a singlet where that lowers it. Each species has the spin that is lowest in ωB97M-V, which is the main method. ωB97M(2) is a double hybrid.", "CCSD(T)": "On restricted Hartree–Fock orbitals, in x2c-TZVPPall, plus MP2's change on going to x2c-QZVPPall with added diffuse functions. Hf to Hg instead have cc-pwCVTZ-PP and cc-pwCVQZ-PP, with core potentials. The valence is correlated, with any shells just under it, and the rest is frozen. It isn't extrapolated to a complete basis.", "thermal_terms": "An ideal gas at 1 bar, of rigid rotors with PBE0-D3(BJ)'s unscaled harmonic vibrations. The entropy of modes under about 100 cm⁻¹ is damped by Grimme's formula. Only one conformer counts, so entropies and free energies of floppy molecules are rough. All the methods share these terms, and the spin–orbit shift.", "charges_and_bond_orders": "Intrinsic charges and spin populations come from the DFT code's own form of intrinsic atomic orbitals, and bond orders are Wiberg–Mayer indices in similar orbitals.", "spin_orbit_coupling": "Only degenerate radicals' first-order lowering is counted, from their PBE0 orbitals, or for a free atom from the DFT code's built-in PBE atom."}, "check_against_measurements": "This kind of step is unchecked, as the check had no such case. On 16 measured enthalpies of reductive elimination (of H2, CH4, SiH4 or a halogen, mostly from groups 13 and 14), ωB97M-V is off by a mean of 11 kJ/mol (3.7%), and passes the marks that were set beforehand.", "check_of_the_search": "Of 139 random reactions that were searched again, with 2.5 times the effort and other random starts, 0 of 263 species and 2 of 32 saddles came out over 4 kJ/mol lower. The largest fall in a barrier was 41 kJ/mol (13%). The reaction enthalpies moved by a mean of 0.1 kJ/mol (0.04%). That leaves out 1 whose repeat hadn't ended.", "products_less_reactants": {"enthalpy_at_298_K_kJ_per_mol": {"ωB97M-V": 173.8, "PBE0-D3(BJ)": 194.0, "r²SCAN-D4": 184.6, "ωB97M(2)": 168.8, "CCSD(T)": 166.5}, "agreement": "The 5 values agree on its sign. They span 27 kJ/mol, or 16% of ωB97M-V's.", "its_parts_kJ_per_mol": {"ωB97M-V electronic energy": 191.4, "spin–orbit shift": 0.0, "PBE0-D3(BJ) zero-point energy": -22.6, "heating to 298 K": 5.1}, "PBE0-D3(BJ)_entropy_at_298_K_J_per_mol_K": 118, "ωB97M-V_Gibbs_energy_at_1_bar_kJ_per_mol": {"298 K": 139, "500 K": 114, "700 K": 89}, "D3(BJ)_dispersion's_part_of_PBE0's_value_kJ_per_mol": 6.5}, "barrier": {"path": "One step, in the reactant's spin, in which a hydrogen moves from the ligand's β carbon to the centre, through a four-membered ring. No other mechanism was searched, and one may be faster.", "search": "It's the lowest found in 16 tries with the learned potential OrbMol-v2, refined in PBE0-D3(BJ). It was followed downhill to both sides in PBE0-D3(BJ) too.", "check_against_measurements": "This reaction counts as unchecked, as the check had too few cases like it. A check on 9 measured activation energies (of β-hydride elimination from alkyls of B, Al and Ga, and of the decay of SiH4, Si2H6 and GeH4) missed its marks, as only 5 gave a saddle in PBE0. With ωB97M-V added for such saddles, 9 of the same cases give one, and ωB97M-V is off by a mean of 10 kJ/mol (6.3%), and most on Si2H6, whose saddle lies under its products. Its changes between like molecules are 83% off, and too few are clear for a verdict.", "from_the_separate_reactants_to_the_saddle_without_tunnelling": {"enthalpy_at_298_K_kJ_per_mol": {"ωB97M-V": 385.3, "PBE0-D3(BJ)": 383.8, "r²SCAN-D4": 377.9, "ωB97M(2)": 393.8, "CCSD(T)": 394.6}, "agreement": "The 5 values agree on its sign. They span 17 kJ/mol, or 4% of ωB97M-V's.", "its_parts_kJ_per_mol": {"ωB97M-V electronic energy": 403.8, "spin–orbit shift": 0.0, "PBE0-D3(BJ) zero-point energy": -19.1, "heating to 298 K": 0.6}, "PBE0-D3(BJ)_entropy_at_298_K_J_per_mol_K": 10, "ωB97M-V_Gibbs_energy_at_1_bar_kJ_per_mol": {"298 K": 382, "500 K": 380, "700 K": 378}, "D3(BJ)_dispersion's_part_of_PBE0's_value_kJ_per_mol": -0.6}, "saddle_in_PBE0-D3(BJ)": {"imaginary_wavenumber_cm⁻¹": 892, "breaking": [{"bond": "C–H", "length_Å": 1.432, "order": 0.37}, {"bond": "Si–C", "length_Å": 2.425, "order": 0.19}], "forming": [{"bond": "Si–H", "length_Å": 1.583, "order": 0.47}], "moving_hydrogen's_intrinsic_charge_e": 0.0, "centre's_intrinsic_charge_e": 0.7, "atoms_Å": "Si 0.000 0.000 0.000; H -0.487 0.915 -1.044; H 0.112 0.772 1.299; H 1.328 -0.637 -0.109; C -1.216 -1.880 -0.496; C -0.647 -1.694 -1.609; H -1.372 -0.719 0.326; H -1.661 -2.528 0.244; H -0.433 -2.354 -2.434"}}, "rates": {"method": "Transition-state theory for this one path, with no tunnelling or recrossing. It's capped where the step or its reverse would outrun the collisions of hard spheres 5 Å across. It's the forward rate alone, in the high-pressure limit, so a small molecule at a reactor's pressure can be far slower, and a surface far faster. The rates aren't checked against measurements, and an error of 10 kJ/mol changes one 8-fold at 300 °C. The methods share their entropies, whose error can be tenfold too, and isn't in the spread.", "200 °C": {"log10_of_the_rate_per_s": {"ωB97M-V": -29.0, "PBE0-D3(BJ)": -28.9, "r²SCAN-D4": -28.2, "ωB97M(2)": -30.0, "CCSD(T)": -30.1}, "spread_across_methods_in_powers_of_ten": 1.8, "in_ωB97M-V": {"set_by": "the saddle", "ΔH_kJ_per_mol": 386, "log10_of_the_prefactor_of_exp(−ΔH/RT)_per_s": 13.6}}, "300 °C": {"log10_of_the_rate_per_s": {"ωB97M-V": -21.5, "PBE0-D3(BJ)": -21.4, "r²SCAN-D4": -20.9, "ωB97M(2)": -22.3, "CCSD(T)": -22.4}, "spread_across_methods_in_powers_of_ten": 1.5, "in_ωB97M-V": {"set_by": "the saddle", "ΔH_kJ_per_mol": 386, "log10_of_the_prefactor_of_exp(−ΔH/RT)_per_s": 13.7}}, "400 °C": {"log10_of_the_rate_per_s": {"ωB97M-V": -16.2, "PBE0-D3(BJ)": -16.1, "r²SCAN-D4": -15.7, "ωB97M(2)": -16.9, "CCSD(T)": -17.0}, "spread_across_methods_in_powers_of_ten": 1.3, "in_ωB97M-V": {"set_by": "the saddle", "ΔH_kJ_per_mol": 386, "log10_of_the_prefactor_of_exp(−ΔH/RT)_per_s": 13.7}}}, "species": [{"species": "SiH3(vinyl)", "name": "vinylsilane", "formula": "C2H6Si", "spin": "singlet", "starts_relaxed": {"by the learned potential": 24, "by DFT, until clearly higher": 1}, "in_PBE0-D3(BJ)": {"bonds_to_the_centre": [{"ligand": "H", "count": 3, "distances_Å": {"Si–H": 1.487}, "bond_order": 0.95, "relaxed_force_constant_N_per_m": 279, "ligand's_intrinsic_charge_e": -0.12}, {"ligand": "vinyl", "count": 1, "distances_Å": {"Si–C": 1.859}, "bond_order": 0.94, "relaxed_force_constant_N_per_m": 303, "ligand's_intrinsic_charge_e": -0.26}], "angles_degrees": {"C–Si–H": [109, 111], "H–Si–H": [107, 109]}, "centre's_charge_e": {"intrinsic": 0.64, "Bader": 2.73}, "dipole_moment_D": 0.75, "highest_filled_level_eV": -8.02, "orbital_gap_eV": 7.46, "zero_point_energy_kJ_per_mol": 175.3, "entropy_at_298_K_J_per_mol_K": 286, "strongest_harmonic_infrared_bands_[cm⁻¹,km/mol]": [[715, 90], [924, 225], [953, 51], [2210, 196], [2221, 100]], "atoms_Å": "Si 0.000 0.000 0.000; H -0.180 1.124 -0.958; H -0.329 0.466 1.372; H 1.430 -0.407 -0.052; C -2.033 -1.902 0.398; C -1.111 -1.425 -0.434; H -2.185 -1.476 1.385; H -2.676 -2.736 0.133; H -1.008 -1.896 -1.409"}}, {"species": "SiH4", "name": "silane", "formula": "H4Si", "spin": "singlet", "starts_relaxed": {"by the learned potential": 16, "by DFT, until clearly higher": 3}, "in_PBE0-D3(BJ)": {"bonds_to_the_centre": [{"ligand": "H", "count": 4, "distances_Å": {"Si–H": 1.484}, "bond_order": 0.98, "relaxed_force_constant_N_per_m": 286, "ligand's_intrinsic_charge_e": -0.11}], "angles_degrees": {"H–Si–H": [109]}, "centre's_charge_e": {"intrinsic": 0.46, "Bader": 2.68}, "dipole_moment_D": 0.0, "highest_filled_level_eV": -9.85, "orbital_gap_eV": 9.75, "zero_point_energy_kJ_per_mol": 81.3, "entropy_at_298_K_J_per_mol_K": 205, "strongest_harmonic_infrared_bands_[cm⁻¹,km/mol]": [[904, 364], [2238, 315]], "atoms_Å": "Si 0.000 0.000 0.000; H -0.189 -1.051 -1.030; H -1.316 0.583 0.359; H 0.622 -0.597 1.207; H 0.883 1.065 -0.537"}}, {"species": "C2H2", "name": "acetylene", "formula": "C2H2", "smiles": "C#C", "spin": "singlet"}], "run_times": ["search over shapes, conformers and spins, with the learned potential OrbMol-v2, 3 runs (4 to 9 atoms): 9 to 19 s each on 4 vCPUs (AMD EPYC).", "PBE0-D3(BJ) relaxations and vibrations, in the DFT code, 3 runs (4 to 9 atoms): 8 to 42 s each on 4 vCPUs (AMD EPYC).", "single points in four functionals, with PBE0's charges and bond orders, in the DFT code, 4 runs (4 to 9 atoms): 12 to 51 s each on 4 vCPUs (AMD EPYC).", "CCSD(T) in a triple-zeta basis, and MP2 in a quadruple-zeta one, in the DFT code, 2 runs (9 atoms): 16 s each on 8 vCPUs (AMD EPYC).", "CCSD(T) in a triple-zeta basis, and MP2 in a quadruple-zeta one, in the DFT code, 2 runs (4 to 5 atoms): 3 to 8 s each on 4 vCPUs (AMD EPYC).", "search for the saddle point, with the learned potential OrbMol-v2 (9 atoms): 91 s on 4 vCPUs (AMD EPYC).", "PBE0-D3(BJ) saddle search and vibrations, in the DFT code (9 atoms): 148 s on 4 vCPUs (AMD EPYC)."]}